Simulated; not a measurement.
{"formula": "KMnO4", "space_group": "Pnma", "property": "band gap", "method": {"name": "HSE06, without phonons or spin–orbit coupling, but for the values that name the coupling", "program": "dft", "known_error": "In our tests on eight compounds of Cr, Fe, Co or Ni without moments, HSE06's gap was always wider than the measured one, by 0.5 to 2.3 eV, about as much as it lay above plain r²SCAN's."}, "notes": ["HSE06's band edges were sought on its k-mesh, at points where the ground state's bands lie at or near their edges, and where its own levels pointed to a narrower gap. So a place that symmetry doesn't fix is usually taken from those bands, and is only rough.", "Coordinates of k are in the reciprocal axes of the conventional cell."], "structure": {"cell": {"a": 9.041, "b": 5.645, "c": 7.362}, "sites": [["K", "4c", 0.1817, 0.25, 0.1571], ["Mn", "4c", 0.0625, 0.25, 0.6925], ["O", "4c", 0.1869, 0.25, 0.5394], ["O", "4c", 0.4025, 0.25, 0.8973], ["O", "8d", 0.081, 0.0192, 0.8164]], "relaxed_in": "r²SCAN", "starting_structure": "a measured one from the Crystallography Open Database"}, "values": {"band_gap_eV": 3.32, "gap_type": "indirect, but nearly direct", "valence_top_at": "near k = (0, 0, 0.33)", "conduction_bottom_at": "Γ", "least_direct_gap_eV": 3.35, "least_direct_gap_at": "near k = (0, 0, 0.25)", "band_gap_with_spin_orbit_eV": 3.32}, "ground_state": {"method": "r²SCAN", "program": "dft", "energy_above_hull_meV_per_atom": 25, "band_gap_eV": 2.26, "magnetic_order": "none"}, "notes_on_the_results": {"notes": ["At their nearest, the two edges' k-points lie 0.28 Å⁻¹ apart.", "Spin–orbit coupling doesn't change the gap in r²SCAN on this structure, and so is taken not to change HSE06's."]}, "run_times": {"this_property": ["HSE06 single point with band energies (24 atoms, 36 k-points, bands at 9 k-points): 56 s on 16 vCPUs (AMD EPYC).", "r²SCAN+SOC single point with band energies (24 atoms, 24 k-points, with a search for the band edges over many further k-points): 27 s on 16 vCPUs (AMD EPYC).", "Together these used 22 vCPU-minutes.", "Of these, the runs added for a study of the band edges with spin–orbit coupling (methods run: r²SCAN+SOC) used 7.2 vCPU-minutes.", "A calculation may also rest on runs that weren't added for it."]}}